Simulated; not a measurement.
{"formula": "Mg17Zn11Si", "space_group": "Cm", "property": "Bader charges", "method": {"name": "r²SCAN, with Bader's analysis of the density", "program": "our DFT code", "known_error": "In our tests on over 100 crystals, our DFT code's and VASP's mean charges of an element differed by 0.01 e in the median, and by about 0.3 e at most, in perchlorates, where our DFT code's match a calculation with all the electrons."}, "notes": ["Sites are numbered by element in the order of the structure's list, and are given only where an element's atoms differ by 0.05 e or more.", "A Bader charge is not an oxidation state: in a salt it's usually smaller, and in an alloy it also counts how the atoms share the space.", "Our own script averages the atoms' charges, and gives any maximum of the density on a bond between two like atoms of a non-metal or metalloid to those atoms.", "Electrons between the atoms, as in an electride, count as an atom's unless the density has a maximum there."], "values": {"mean_charges_e": {"Mg": 1.41, "Zn": -1.99, "Si": -2.11}, "charges_of_unlike_sites_e": {"Mg1": 1.37, "Mg2": 1.42, "Mg3": 1.41, "Mg4": 1.54, "Mg5": 1.43, "Mg6": 1.45, "Mg7": 1.4, "Mg8": 1.37, "Mg9": 1.39, "Mg10": 1.4, "Mg11": 1.38, "Zn1": -1.96, "Zn2": -1.95, "Zn3": -1.86, "Zn4": -2.0, "Zn5": -2.07, "Zn6": -2.06}, "mean_basin_volumes_Å3": {"Mg": 7.8, "Zn": 32.7, "Si": 34.3}}, "structure": {"cell": {"a": 10.159, "b": 14.304, "c": 8.867, "beta": 125.22}, "sites": [["Mg", "2a", 0, 0, 0], ["Mg", "2a", 0.0221, 0, 0.6261], ["Mg", "2a", 0.2875, 0, 0.5776], ["Mg", "2a", 0.684, 0, 0.2879], ["Mg", "2a", 0.6898, 0, 0.954], ["Mg", "4b", 0.0102, 0.3249, 0.2868], ["Mg", "4b", 0.0259, 0.3418, 0.6886], ["Mg", "4b", 0.1336, 0.1568, 0.8951], ["Mg", "4b", 0.1978, 0.1978, 0.6061], ["Mg", "4b", 0.2235, 0.1431, 0.2897], ["Mg", "4b", 0.3832, 0.3021, 0.9698], ["Zn", "2a", 0.3231, 0, 0.1145], ["Zn", "4b", 0.1854, 0.3158, 0.1052], ["Zn", "4b", 0.273, 0.4074, 0.652], ["Zn", "4b", 0.3646, 0.3173, 0.4749], ["Zn", "4b", 0.4154, 0.0928, 0.9254], ["Zn", "4b", 0.4611, 0.4099, 0.2889], ["Si", "2a", 0.4949, 0, 0.467]], "relaxed_in": "r²SCAN", "starting_structure": "a calculated one from the Alexandria database"}, "ground_state": {"method": "r²SCAN", "program": "our DFT code", "energy_above_hull_meV_per_atom": 57, "magnetic_order": "none"}, "run_times": {"this_property": ["Our DFT code, r²SCAN single point with Bader charges (29 atoms, 180 k-points): 1.9 min on 16 vCPUs (Intel Xeon)."]}}